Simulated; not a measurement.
{"formula": "KMgF3", "space_group": "Pm-3m", "property": "relaxed structure and ground state", "method": {"name": "RPBE", "program": "dft", "in_general": "The crystal is relaxed with density functional theory in a plane-wave PAW code, using RPBE, a GGA functional, with spin. DFT starts from a learned potential's guess (PET-MAD or PET-OMat) where that lies near the starting structure, and from the starting structure too where the guess goes far. A few collinear magnetic orders are tried wherever a moment survives, and the relaxation keeps the starting symmetry unless such an order lowers it. All this is at 0 K, for perfectly ordered crystals, without zero-point energy, spin–orbit coupling, a Hubbard U or long-range dispersion forces."}, "structure": {"cell": {"a": 4.138}, "sites": [["K", "1a", 0, 0, 0], ["Mg", "1b", 0.5, 0.5, 0.5], ["F", "3c", 0, 0.5, 0.5]], "relaxed_in": "RPBE", "starting_structure": "a measured one from the Crystallography Open Database", "before_relaxation": {"space_group": "Pm-3m", "cell": {"a": 3.99}, "sites": [["K", "1a", 0, 0, 0], ["Mg", "1b", 0.5, 0.5, 0.5], ["F", "3c", 0, 0.5, 0.5]]}}, "values": {"volume_Å3_per_atom": 14.17, "density_g_per_cm3": 2.82, "formation_energy_eV_per_atom": -3.155, "band_gap_eV": 6.84, "least_direct_gap_eV": 7.15, "magnetic_order": "none"}, "measured": ["Measured at an unlisted temperature: a = 3.990 Å (Chakhmouradian et al., Physics and Chemistry of Minerals, 2001; COD 9006966). The relaxed volume is 11.6% larger."], "notes_on_the_results": {"notes": ["Relaxed KMgF₃: space group Pm-3m, 5 atoms in the primitive cell, 14.17 Å³ per atom, 2.82 g/cm³", "Neighbours: K has 12 F at 2.93 Å [KF₁₂ cuboctahedron]. Mg has 6 F at 2.07 Å [MgF₆ octahedron]. F has 2 Mg at 2.07 Å (180° apart) and 4 K at 2.93 Å. The shortest K–Mg distance is 3.58 Å.", "Formation energy: −3.155 eV per atom, from bcc K (space group Im-3m), hcp Mg (space group P6_3/mmc) and F₂ molecules.", "Magnetism: no moments survive from a start with parallel spins.", "Band gap (RPBE): 6.84 eV, indirect, from R to Γ. The least direct gap is 7.15 eV, at Γ."]}, "run_times": {"this_calculation": ["RPBE single point, 2 runs (5 atoms): 1 s (128 k-points, spin-polarised) and 1 s (9×9×9 k-mesh) on 4 vCPUs (AMD EPYC).", "RPBE relaxation (5 atoms, 128 k-points, 6 steps): 2 s on 4 vCPUs (AMD EPYC).", "RPBE single point with band energies, 2 runs (5 atoms, 128 k-points): 1 s (bands at 49 k-points) and 1 s (bands at 4 k-points) on 4 vCPUs (AMD EPYC).", "Together these used 24 vCPU-seconds."]}}